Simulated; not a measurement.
{"formula": "La3Zn3Ge2SbO14", "space_group": "P321", "property": "Mössbauer parameters", "of": {"nucleus": "121Sb"}, "method": {"name": "r²SCAN", "program": "dft", "known_error": "In our tests its isomer shifts missed 16 measured ones by 0.5 mm/s on average, and its quadrupole couplings missed 83 measured ones of various elements, three of them Sb's, by 10% in the median."}, "notes": ["The parameters are for atoms at rest. Velocities are for the γ ray of 37.13 keV. The coupling is eQVzz, for the ground level's tabulated quadrupole moment Q of −543 mb (Stone, IAEA, INDC(NDS)-0833, 2021).", "The isomer shift is against InSb, from the density at the nucleus by a straight line that is fitted to the measured shifts of 16 sites. In our tests that line put InSb itself at +0.47 mm/s, and not at zero. How well it ranks similar crystals hasn't been tested.", "Spin–orbit coupling is left out, which can move the gradients at and beside Sb. In our tests it moved some heavy elements' by next to nothing, and Bi's in Bi₂Se₃ by over half.", "The remaining notes are on the crystal's structure and ground state.", "The gap in r²SCAN is typically 20 to 30% too narrow, by our tests."], "structure": {"cell": {"a": 8.328, "c": 5.238}, "sites": [["La", "3e", 0.4213, 0, 0], ["Zn", "3f", 0.7633, 0, 0.5], ["Ge", "2d", "1/3", "2/3", 0.5502], ["Sb", "1a", 0, 0, 0], ["O", "2d", "1/3", "2/3", 0.2169], ["O", "6g", 0.0837, 0.2238, 0.2192], ["O", "6g", 0.1516, 0.6811, 0.6994]], "relaxed_in": "r²SCAN", "starting_structure": "a measured one from the Crystallography Open Database"}, "values": {"sites": {"Sb": {"isomer_shift_mm_per_s": 7.96, "quadrupole_coupling_mm_per_s": 0.67, "Vzz_1e21_V_per_m2": -1.53, "asymmetry": 0.0, "Vzz_axis": "along c"}}}, "ground_state": {"method": "r²SCAN", "program": "dft", "energy_above_hull_meV_per_atom": 3, "magnetic_order": "none"}, "notes_on_the_results": {"notes": ["By Löwdin's projections, Sb's valence shell holds 0.99 s and 1.79 p electrons, of which the p orbital along the axis of Vzz holds 0.62 electrons, and the two across it 0.59 each on average. These counts move charge from anions to cations, so they compare only between sites with like neighbours, and to about 0.03 electron. In our tests an imbalance of under 0.2 electron followed the gradient poorly. In a few test crystals an s electron was worth about −19 mm/s of shift, and a p electron +1.", "The remaining notes are on the crystal's structure and ground state.", "The crystal's relaxation began in space group C2 with 23 atoms in the primitive cell, and ended within 0.03 Å of the higher symmetry of space group P321."]}, "run_times": {"this_property": ["r²SCAN single point with electric field gradients (23 atoms, 120 k-points): 17 s on 16 vCPUs (AMD EPYC).", "r²SCAN single point (23 atoms, 120 k-points): 23 s on 16 vCPUs (AMD EPYC).", "Together these used 11 vCPU-minutes."]}}